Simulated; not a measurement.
{"property": "migration barrier of a dopant or an impurity", "host": "HfSiO4", "host_structure": "zircon-type", "guest": "B", "defect": "interstitial B", "charge": 3, "unpaired_electrons": 0, "choice_of_charge": "A rough first look in r²SCAN tried the charges +3, +1 and −1. This one was taken as the lowest of those over part of the gap. It needn't be the stable one at a given Fermi level.", "definition": "The highest point of the lowest path that was found on which the guest can travel without end in at least one direction, counted from the defect's lowest form (a form is a relaxed local minimum), at a fixed charge and spin. As for diffusion in equilibrium, the path needn't pass through that form, though a guest that starts there has to get out of it first. The guest may take a host atom's site while that atom stays beside it (within 3.3 Å for the lowest form, unless the path has a lower one, and about 4.7 Å on the way, or 0.3 Å more in the larger cell). It leaves out the energy to form the defect, and any trapping at others.", "method": "Plane-wave PAW DFT in our DFT code, on the host's r²SCAN lattice, with the supercell fixed and all atoms free. Forms were relaxed from many starts and joined by climbing-image elastic bands, in r²SCAN at 420 eV, in 96 sites with one mean-value k-point. The search then went on from its low forms and hops in 324 sites with the Γ point. In all it took 107 relaxations and 90 bands in r²SCAN. r²SCAN's barrier is from single points on the deciding structures, at 520 eV with one mean-value k-point. HSE06's adds to each of those the change from r²SCAN to HSE06 in the 96-site cell, where both relaxed the forms and the bands. HSE06 had no search of its own. The barrier has no spin polarisation. Single points at 420 eV, with the searches' k-points, then tested the lowest form and the highest saddle against r²SCAN's triplet and, if that lay under 2.5 eV above, against a start with opposite spins. Warnings about magnetism can come from those. A charged cell has a uniform background, and no correction, which would nearly cancel in a barrier. There is no zero-point, thermal, spin–orbit or added dispersion term.", "known_errors": "Against measured barriers of interstitials, r²SCAN missed 13 in covalent semiconductors, mostly silicon, by 0.11 eV on average (at worst 0.75 too low); 5 of H, Li and He in TiO₂, SnO₂ and In₂O₃ by 0.42 eV on average (at worst 1.15 too low); and 10 loosely measured ones, most in nitrides, by 0.43 eV on average (at worst 1.15 too low). HSE06 did about as well. None was of a halogen or in HfO₂, ZrO₂ or Al₂O₃, and a measured barrier can include trapping or be along a harder direction. The search can miss a lower form or path. A second one, with other random starts and twice the effort, moved 3 of 97 barriers by over 0.1 eV. VASP, on the same structures, came within 0.02 eV of 18 r²SCAN barriers of closed-shell defects in hosts with a gap, on average, and 0.11 at worst.", "migration_barrier_eV": {"r2SCAN": 0.54, "HSE06": 0.6}, "r2SCAN_barrier_is_for_travel": "along [0 0 1]", "directions": {"about": "These are r²SCAN's as relaxed, and those by extent count from form A. Directions and planes are in the conventional cell, and stand for their equivalents, which together may span more dimensions than one path does. All but the lowest had a lighter search, and so are upper bounds.", "r2SCAN_barriers_by_extent_of_travel_eV": {"along [0 0 1]": 0.54, "in all three dimensions": 2.57}}, "path": {"about": "Structures and energies here are r²SCAN's as relaxed, before the final single points, and energies count from form A. A letter stands for all of a form's copies by symmetry, and a hop may be taken either way. Up to five of the lowest forms are listed, with those on the path. Other atoms than those named may lie well off their sites.", "forms": {"A": {"r2SCAN_energy_eV": 0.0, "is": "B between the sites. Nearest to the guest are 4 O at 1.47 to 1.50 Å."}, "B": {"r2SCAN_energy_eV": 0.24, "is": "B between the sites. Nearest to the guest are 4 O at 1.45 to 1.52 Å."}, "C": {"r2SCAN_energy_eV": 0.28, "is": "B between the sites. Nearest to the guest are 4 O at 1.39 to 1.55 Å."}, "D": {"r2SCAN_energy_eV": 0.76, "is": "B 0.6 Å from a site of Si, with a displaced Si atom 2.5 Å from it. Nearest to the guest are 2 O at 1.33 Å and 1 O at 1.58 Å."}, "E": {"r2SCAN_energy_eV": 1.51, "is": "B between the sites. Nearest to the guest are 4 O at 1.48 to 1.51 Å."}}, "hops": [{"hop": 1, "between": ["B", "A"], "largest_moves": "B by 0.9 Å", "r2SCAN_energies_along_it_eV": [0.24, 0.37, 0.54, 0.4, 0.0], "is_the_highest": true}], "a_sequence_of_hops_that_repeats": [1, 1], "at_the_highest_saddle": "Nearest to the guest are 3 O at 1.39 to 1.41 Å."}, "r2SCAN_as_relaxed_by_sites_in_the_supercell_eV": {"96": 0.54, "324": 0.54, "96, for the larger cell's form and saddle": 0.54}, "structures": {"about": "The cells are the host's r²SCAN ones. The atoms are those within 4.5 Å of the guest, in Å from it, as r²SCAN relaxed them. The saddle needn't lie beside the lowest form.", "space_group": "I4_1/amd (141)", "conventional_cell_ang": [[6.582, 0.0, 0.0], [0.0, 6.582, 0.0], [0.0, 0.0, 5.971]], "supercell_ang": [[-9.872, 9.872, 8.957], [9.872, -9.872, 8.957], [9.872, 9.872, -8.957]], "lowest_form": ["B 0.00 0.00 0.00", "O -0.16 1.36 0.52", "O 1.36 -0.16 -0.52", "O -0.21 -1.18 0.91", "O -1.18 -0.21 -0.91", "Si -1.58 -1.58 0.00", "O 0.57 1.92 -1.88", "O 1.92 0.57 1.88", "Si -1.51 1.74 1.53", "Si 1.74 -1.51 -1.53", "Hf 1.97 1.97 0.00", "Hf -1.54 1.93 -1.61", "Hf 1.93 -1.55 1.61", "O -1.56 0.55 2.61", "O 0.55 -1.56 -2.61", "O -2.60 1.81 0.36", "O 1.81 -2.60 -0.36", "O -2.70 -1.51 1.11", "O -1.51 -2.70 -1.11", "O 0.60 -1.47 3.38", "O -1.47 0.60 -3.38", "Hf -1.54 -1.48 3.11", "Hf -1.48 -1.54 -3.11", "Si 1.84 1.79 2.97", "Si 1.79 1.84 -2.97", "O 1.81 3.01 1.89", "O 3.01 1.81 -1.89", "O -1.38 3.00 2.50", "O 3.00 -1.38 -2.50", "O -1.42 3.88 -1.05", "O 3.88 -1.42 1.05", "O 1.82 3.94 -0.41", "O 3.94 1.82 0.41", "O 0.60 1.76 4.02", "O 1.76 0.60 -4.02", "O -3.56 1.81 -1.93", "O 1.81 -3.56 1.93"], "highest_saddle": ["B 0.00 0.00 0.00", "O 0.54 -1.17 -0.51", "O 0.51 1.30 -0.13", "O -1.11 -0.19 0.84", "O -1.46 0.46 -1.48", "O 1.86 -0.31 1.49", "Si 1.95 -1.53 0.45", "Hf -1.67 1.98 0.43", "Hf -1.65 -1.70 -1.27", "Si 1.87 1.68 -1.17", "Si -1.41 -1.57 1.88", "O -0.27 1.85 2.25", "O 1.88 0.48 -2.24", "O -1.47 -2.67 0.71", "Hf 1.88 1.79 1.99", "O -0.22 -1.58 2.94", "O -0.28 -1.57 -3.00", "O 2.95 1.75 0.01", "Si -1.48 1.70 -2.58", "O 2.99 -1.56 -0.75", "O -1.47 2.93 -1.49", "O 1.81 -2.77 1.43", "Hf 1.88 -1.56 -2.74", "O -3.57 -1.50 -0.69", "O -2.70 1.78 2.28", "O -3.60 1.74 -0.04", "O 1.72 2.94 -2.13", "O -0.26 1.70 -3.65", "Si -1.46 1.79 3.36", "O -2.67 -1.43 2.85", "Hf 1.84 -1.56 3.43", "O 1.80 0.55 3.81", "O -1.48 -3.67 -1.57", "O -1.50 3.91 0.80", "O -2.71 -1.60 -3.07", "O 1.74 3.78 1.42"]}, "warnings_in_any_run_including_those_set_aside": {"cutoff_below_recommended": "The cutoff of 420 eV is below the recommended 500 eV.", "lost_moment": "An atom or the cell lost its initial magnetic moment.", "changed_orbitals": "An atom's p, d or f electrons moved to other orbitals or atoms between two SCF runs.", "neb_end_point": "The first end point is at least 1.486 eV higher than another geometry on the same side of the energy maximum, so the barrier from this end point is underestimated.", "neb_electronic_states": "The barrier may be based on energies from two different electronic states."}, "run_times": ["a first look at one charge, with several r²SCAN relaxations side by side, in our DFT code (97 atoms): 454 s on 16 vCPUs (AMD EPYC).", "a stretch of the search, which is many r²SCAN relaxations and elastic bands, in our DFT code, 3 runs (97 to 325 atoms): 3,046 to 6,530 s each on 16 vCPUs (AMD EPYC).", "r²SCAN single point, in our DFT code, 2 runs (97 atoms): 26 to 31 s each on 16 vCPUs (AMD EPYC).", "r²SCAN single point, at the higher cutoff and on the finer mesh, in our DFT code, 2 runs (325 atoms): 147 to 153 s each on 16 vCPUs (AMD EPYC).", "relaxations in r²SCAN and then in HSE06, in our DFT code (97 atoms): 103 s on 16 vCPUs (AMD EPYC).", "elastic bands in r²SCAN and then in HSE06, with their ends' relaxations, in our DFT code (97 atoms): 334 s on 16 vCPUs (AMD EPYC).", "HSE06 single point, in our DFT code (97 atoms): 68 s on 16 vCPUs (AMD EPYC).", "r²SCAN single points that test a closed shell against spin-polarised states, in our DFT code, 3 runs (97 to 325 atoms): 63 to 506 s each on 16 vCPUs (AMD EPYC)."]}